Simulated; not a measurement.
{"title": "Si₂H₆(g) → SiH₃* + SiH₃*, at the two atoms of one dimer (bare Si and bare Si) on otherwise H-covered Si(001)-2×1, with one As atom just under the site", "sort": "dissociative adsorption", "process": "epitaxy on Si from the vapour, or its doping, pretreatment or contamination", "equation": "Si₂H₆(g) → SiH₃* + SiH₃*", "surface": "H-covered Si(001)-2×1, with one As atom just under the site: rows of dimers, eight to a cell. Each dangling bond bears H, except at the reacting site. The site is the two atoms of one dimer (Si and Si), which are bare. What it costs to uncover a site isn't counted. In the equation, * marks a group on the surface.", "molecules": ["disilane"], "series": [{"series": "dissociative adsorption, as a guest atom changes (reaction: Si₂H₆(g) → SiH₃* + SiH₃*; crystal: Si; face: (001)-2×1; cover of the other sites: H; at the two atoms of one dimer (bare Si and bare Si))", "what_changes": "a guest atom", "here": "with one As atom just under the site"}, {"series": "dissociative adsorption, as the reaction changes (crystal: Si; face: (001)-2×1; cover of the other sites: H; a guest atom: with one As atom just under the site; at the two atoms of one dimer (bare Si and bare Si))", "what_changes": "the reaction", "here": "Si₂H₆(g) → SiH₃* + SiH₃*"}], "method": {"slab": "The slab has 7 atomic layers, and was built at the bulk's r²SCAN+rVV10 lattice constants. Its lowest two layers are held, as is the underside's ending of H. The top's reconstruction and cover were chosen, and weren't tested against others. For this record DFT relaxed all but the 64 held atoms of the slab's 158 (Si₁₁₁AsH₄₆), in a periodic cell of 15.37 by 15.37 Å at 90° (2.36 nm²) that is 27.5 Å high.", "dft": "Plane-wave PAW DFT in our DFT code, with a cutoff of 510 eV (around which the plane waves fade out), the single k-point (0.25, 0.25), Gaussian smearing of 0.02 eV and a dipole correction. Each gas is one molecule in a box, at the same cutoff. Structures were converged on r²SCAN+rVV10's own forces, to 0.03 eV/Å unless a doubt says otherwise, by our optimiser, in which a learned potential only chooses the next point. Each energy is then a single point with a search for lower electronic states, magnetic ones included. The values in HSE06-D3(BJ), rev-vdW-DF2 and RPBE are such single points on r²SCAN+rVV10's structures, and not those methods' own minima or saddles. RPBE has no dispersion term, so can put a state that dispersion binds, as it does a large adsorbed molecule, far too high.", "search": "Paths were searched with the potential PET-MAD (PET-MAD-S 1.6, learned from r²SCAN without spin), with D3(BJ) added. From 2 choices of reacting atoms it relaxed 112 poses with the bonds half made, tried to climb from 20 of them to saddles, and drove the bonds from 10 other starts, and found 13 paths, repeats included. 4 of the lowest paths were then tried in DFT. The record gives one that runs downhill from the gas if there is one, and otherwise the lowest, preferring those without side reactions. Each saddle has a negative curvature in DFT, and was followed down on both sides. A lower path, or another reaction altogether, may exist. Any barrier between the gas and the path's start wasn't searched for in DFT.", "zero_point_terms": "They are harmonic, from the vibrations of 14 atoms at and around the reacting bonds, with all the others held. Each is for r²SCAN+rVV10's own states, and needn't suit a method whose value is between others.", "warnings": "The optimiser's points go through the program's interface for dynamics, which can warn of a trajectory's energy whenever the search jumps to an unrelated structure. A real change of electronic state at a given structure shows against its single point, and is then listed as a doubt."}, "known_errors": ["This sort of step missed our check against measurements. Against 3 measured activation energies of hydrides' and HCl's sticking on Si(001) and Ge(001), with zero-point terms added and the lowest of our mechanisms for each, r²SCAN+rVV10 was off by 0.33 eV on average (98% of their mean size), and too low in each. On the same structures the error was 0.26 eV (77%) in HSE06-D3(BJ), 0.21 eV (62%) in rev-vdW-DF2, 0.19 eV (57%) in RPBE. An apparent activation energy of sticking is only a rough measure of the saddle's energy from the gas.", "In 94 random steps of this kind, a second search with two to four times the tries found a path more than 0.1 eV lower, or one with no barrier, in 6, where barriers averaged 1.0 eV. Six slower ones hadn't ended, and neither search can find a mechanism that wasn't among its routes.", "On our structures, mostly of non-metals, VASP's single points repeated 133 of r²SCAN+rVV10's barriers to 0.008 eV on average (1% of their mean size), and 159 reaction energies to 0.012 eV (1%). A finer k-mesh moved such values by under 0.01 eV on average (under 1%), and by 0.17 eV at most.", "Energies are electronic ones, extrapolated to no smearing, with no zero-point, thermal or entropy terms and no spin–orbit coupling. They hold for this slab and coverage, and the slab's size wasn't varied for this case."], "doubts": ["Some of these results are doubtful; see the notes after them."], "reacting_bonds": {"site_and_mechanism": "SiH₃ goes to a surface Si atom and SiH₃ to the other", "bonds_to_form": ["Si159–Si11", "Si160–Si12"], "bonds_to_break": ["Si159–Si160"]}, "outcome": "One saddle was found on the path.", "values": [{"quantity": "barrier"}, {"quantity": "saddle's energy from the gas"}, {"quantity": "reverse barrier"}, {"quantity": "largest rise"}, {"quantity": "adsorption energy", "definition": "The energy of the adsorbed complex less that of the reactants apart. It's negative where the gas binds, before it reacts. Only places near the reacting sites were searched.", "eV": {"r²SCAN+rVV10": -0.41, "HSE06-D3(BJ)": -0.64, "rev-vdW-DF2": -0.44, "RPBE": 0.36}, "agreement": "The slab's 3 methods with dispersion agree on the sign, and span 0.23 eV, or 56% of r²SCAN+rVV10's value. RPBE, without dispersion, has the opposite sign to r²SCAN+rVV10.", "zero_point_term_to_add_eV": {"r²SCAN+rVV10": 0.03}}, {"quantity": "reaction energy", "definition": "The energy of the path's end less that of the reactants apart. It's negative where the step releases energy. The product is the minimum in which this path ends, and may not be the lowest.", "eV": {"r²SCAN+rVV10": -1.75, "HSE06-D3(BJ)": -1.86, "rev-vdW-DF2": -1.69, "RPBE": -1.05}, "agreement": "The slab's 3 methods with dispersion agree on the sign, and span 0.17 eV, or 10% of r²SCAN+rVV10's value. RPBE, without dispersion, has the same sign as r²SCAN+rVV10.", "zero_point_term_to_add_eV": {"r²SCAN+rVV10": 0.04}}], "states": {"about": "All of these are r²SCAN+rVV10's, unless a key names another method. An atom's number is its place in the cell, and a bonded neighbour is any atom within about 1.3 times the sum of the covalent radii, which at a saddle can be a mere contact. Energies count from the surface before the step, with any arriving gas far away. An imaginary wavenumber is from DFT's curvature along a direction that the optimiser's model gave, so its size is a lower limit. Stiff vibrations are the harmonic ones above 1300 cm⁻¹, of the atoms around the reacting bonds alone. Bader's charges are left out where their basins were doubtful, and on a slab with covalent bonds between like atoms, where their signs can mislead. Löwdin's are on another scale, and are too positive by the electrons that their orbitals miss, as their mean shows. Atoms' moments are Hirshfeld's. A slab's gap and edges are those of the whole thin slab at its k-points, surface states and underside included, so they aren't the material's own. Those points omit Γ, so they can overstate even the slab's gap, and serve only to compare states. Where a molecule has no bound empty level, its LUMO is a state of its box. The dipole is the whole cell's, and is positive where its positive end is on top.", "in_order": [{"state": "the surface before the step", "is": "a minimum", "bonded_neighbours_Å": {"Si11": "Si27 2.41, Si12 2.43, As23 2.48", "Si12": "Si24 2.35, Si28 2.35, Si11 2.43"}, "loewdin_charges_e": {"Si11": -0.12, "Si12": 0.02, "mean of all atoms": 0.04}, "moments_muB": {"cell": 1.0, "Si12": 0.58}, "gap_eV": {"r²SCAN+rVV10": 1.09, "HSE06-D3(BJ)": 1.4}, "band_edges_from_the_vacuum_eV": {"r²SCAN+rVV10": {"highest_filled": -4.86, "lowest_empty": -3.77}, "HSE06-D3(BJ)": {"highest_filled": -5.0, "lowest_empty": -3.6}}, "dipole_e_Å": 0.05}, {"state": "the arriving gas", "is": "a molecule of Si₂H₆", "lengths_Å": {"Si159–Si160": 2.34}, "stiff_vibrations_per_cm": [2209, 2214, 2215, 2216, 2224, 2225], "bonded_neighbours_Å": {"Si159": "H164 1.48, H165 1.48, H166 1.48, Si160 2.34", "Si160": "H163 1.48, H162 1.48, H161 1.48, Si159 2.34"}, "loewdin_charges_e": {"Si159": 0.4, "Si160": 0.4, "mean of all atoms": 0.05}, "homo_lumo_gap_eV": {"r²SCAN+rVV10": 7.19, "HSE06-D3(BJ)": 7.45}}, {"state": "the adsorbed complex", "is": "a minimum off the path, the lowest that was found with the gas whole, which may lie at another site", "energy_eV": -0.41, "lengths_Å": {"Si159–Si160": 2.35, "Si160–Si12": 3.7, "Si159–Si12": 3.72}, "stiff_vibrations_per_cm": [2182, 2189, 2192, 2196, 2211, 2218], "bonded_neighbours_Å": {"Si12": "Si24 2.35, Si28 2.35, Si11 2.43", "Si159": "H165 1.49, H164 1.49, H166 1.49, Si160 2.35", "Si160": "H161 1.48, H163 1.49, H162 1.49, Si159 2.35"}, "loewdin_charges_e": {"Si12": 0.01, "Si159": 0.37, "Si160": 0.37, "mean of all atoms": 0.04}, "moments_muB": {"cell": 1.0, "Si12": 0.51}, "gap_eV": {"r²SCAN+rVV10": 1.06, "HSE06-D3(BJ)": 1.37}, "dipole_e_Å": 0.04}, {"state": "the path's start", "is": "a minimum", "energy_eV": -0.33, "lengths_Å": {"Si159–Si11": 3.5, "Si160–Si12": 4.37, "Si159–Si160": 2.34}}, {"state": "the saddle", "is": "a saddle", "energy_eV": 0.9, "lengths_Å": {"Si159–Si11": 2.5, "Si160–Si12": 2.88, "Si159–Si160": 2.47}, "angles_deg": {"Si160–Si159–Si11": 81, "Si159–Si160–Si12": 94}, "imaginary_wavenumber_per_cm": 258, "stiff_vibrations_per_cm": [1481, 1894, 2010, 2077, 2164, 2191], "bonded_neighbours_Å": {"Si11": "Si12 2.36, Si27 2.36, Si159 2.50, As23 2.51", "Si12": "H161 1.65, Si28 2.32, Si24 2.34, Si11 2.36, Si160 2.88", "Si159": "H165 1.49, H164 1.51, H166 1.53, Si160 2.47, Si11 2.50", "Si160": "H162 1.49, H163 1.51, H161 1.69, Si159 2.47, Si12 2.88"}, "loewdin_charges_e": {"Si11": -0.01, "Si12": 0.2, "Si159": 0.39, "Si160": 0.35, "mean of all atoms": 0.04}, "moments_muB": {"cell": 1.0, "Si11": 0.11}, "gap_eV": {"r²SCAN+rVV10": 0.22, "HSE06-D3(BJ)": 0.38}, "dipole_e_Å": 0.03, "other_bonds_since_the_reactants": "Si12–H161 formed"}, {"state": "the path's end", "is": "a minimum", "energy_eV": -1.75, "lengths_Å": {"Si159–Si11": 2.33, "Si160–Si12": 2.35, "Si159–Si160": 4.29}, "stiff_vibrations_per_cm": [2196, 2198, 2207, 2207, 2213, 2215], "bonded_neighbours_Å": {"Si11": "Si159 2.33, Si27 2.35, Si12 2.37, As23 2.47", "Si12": "Si28 2.34, Si160 2.35, Si24 2.36, Si11 2.37", "Si159": "H166 1.49, H165 1.49, H164 1.49, Si11 2.33", "Si160": "H162 1.49, H163 1.49, H161 1.49, Si12 2.35"}, "loewdin_charges_e": {"Si11": 0.06, "Si12": 0.01, "Si159": 0.41, "Si160": 0.4, "mean of all atoms": 0.04}, "moments_muB": {"cell": 1.0, "Si38": 0.12, "Si11": 0.11}, "gap_eV": {"r²SCAN+rVV10": 0.23, "HSE06-D3(BJ)": 0.39}, "dipole_e_Å": 0.25}]}, "structures": {"about": "Positions in Å of the reacting groups and the atoms that hold them, with the vacuum along +z. The slab is periodic in its plane, so two bonded atoms may be printed a cell apart. The minima and saddles are r²SCAN+rVV10's.", "the path's start": "Si11 8.29 7.67 15.32; Si12 10.68 7.70 14.93; As23 7.81 5.84 13.74; Si24 11.42 5.80 13.78; Si27 7.83 9.52 13.84; Si28 11.42 9.61 13.79; Si159 6.21 9.05 17.78; Si160 8.47 9.25 18.37; H161 9.36 9.62 17.23; H162 8.64 10.31 19.40; H163 8.96 7.97 18.94; H164 5.91 9.60 16.43; H165 5.79 7.63 17.84; H166 5.37 9.82 18.75", "the saddle": "Si11 8.45 7.79 15.18; Si12 10.78 7.73 14.84; As23 7.77 5.81 13.81; Si24 11.45 5.75 13.79; Si27 7.82 9.60 13.81; Si28 11.47 9.67 13.75; Si159 8.03 7.61 17.64; Si160 10.48 7.96 17.69; H161 11.43 7.58 16.35; H162 10.74 9.43 17.58; H163 11.46 7.52 18.75; H164 6.62 8.13 17.46; H165 7.93 6.14 17.86; H166 8.25 8.26 19.01", "the path's end": "Si11 8.54 7.78 15.07; Si12 10.91 7.73 15.01; As23 7.79 5.78 13.83; Si24 11.45 5.77 13.79; Si27 7.83 9.61 13.78; Si28 11.44 9.62 13.75; Si159 7.64 7.58 17.21; Si160 11.93 7.78 17.13; H161 12.75 9.02 17.24; H162 10.91 7.78 18.21; H163 12.82 6.61 17.30; H164 6.20 7.18 17.12; H165 8.37 6.53 17.97; H166 7.75 8.86 17.94"}, "notes_on_the_results": {"doubts": ["Another proposed path, which might be lower, came to nothing in DFT. It reacted in another way first."]}, "run_times": ["relaxations with the learned potential PET-MAD and D3(BJ) (158 atoms): 51 s on 8 vCPUs (AMD EPYC).", "r²SCAN+rVV10 relaxation in our DFT code, with the learned potential PET-MAD choosing the steps, 6 runs (158 to 166 atoms): 264 to 851 s each on 16 vCPUs (AMD EPYC).", "r²SCAN+rVV10 single point in our DFT code, with a search for lower electronic states, 9 runs (158 to 166 atoms): 174 to 1,049 s each on 16 vCPUs (AMD EPYC, Intel Xeon).", "search for the step's paths with the learned potential PET-MAD and D3(BJ) (166 atoms): 5,443 s on 16 vCPUs (AMD EPYC).", "r²SCAN+rVV10 relaxation of a molecule in our DFT code, with the learned potential PET-MAD choosing the steps (8 atoms): 16 s on 8 vCPUs (AMD EPYC).", "r²SCAN+rVV10 single point of a molecule in our DFT code, with a search for lower electronic states (8 atoms): 25 s on 8 vCPUs (AMD EPYC).", "r²SCAN+rVV10 search for saddles and their ends in our DFT code, with the learned potential PET-MAD choosing the steps (166 atoms): 9,790 s on 16 vCPUs (AMD EPYC).", "rev-vdW-DF2 single point of a molecule in our DFT code, with a search for lower electronic states (8 atoms): 11 s on 8 vCPUs (AMD EPYC).", "RPBE single point of a molecule in our DFT code, with a search for lower electronic states (8 atoms): 6 s on 8 vCPUs (AMD EPYC).", "HSE06-D3(BJ) single point of a molecule in our DFT code, with a search for lower electronic states (8 atoms): 13 s on 8 vCPUs (AMD EPYC).", "rev-vdW-DF2 single point in our DFT code, with a search for lower electronic states (158 atoms): 140 s on 16 vCPUs (AMD EPYC).", "RPBE single point in our DFT code, with a search for lower electronic states (158 atoms): 127 s on 16 vCPUs (AMD EPYC).", "HSE06-D3(BJ) single point in our DFT code, with a search for lower electronic states (158 atoms): 20 s on one H200.", "rev-vdW-DF2 single points on 3 structures in our DFT code, with a search for lower electronic states (166 atoms): 942 s on 16 vCPUs (AMD EPYC).", "RPBE single points on 3 structures in our DFT code, with a search for lower electronic states (166 atoms): 1,108 s on 16 vCPUs (Intel Xeon).", "HSE06-D3(BJ) single points on 3 structures in our DFT code, with a search for lower electronic states (166 atoms): 75 s on one H200.", "r²SCAN+rVV10 force constants by finite differences in our DFT code, 4 runs (158 to 166 atoms): 1,661 to 3,488 s each on 16 vCPUs (AMD EPYC, Intel Xeon).", "r²SCAN+rVV10 force constants by finite differences in our DFT code (8 atoms): 80 s on 8 vCPUs (AMD EPYC)."]}